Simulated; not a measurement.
{"formula": "KSn2Cl5", "space_group": "I4/mcm", "property": "electric field gradients and quadrupole couplings", "method": {"name": "r²SCAN+rVV10", "program": "dft", "known_error": "In our tests on 74 crystals, 83 quadrupole couplings of various elements lay typically 10% from the measured ones, and within 25% four times in five, though small ones can be far off."}, "notes": ["The gradients are for atoms at rest. Vzz is the tensor's principal value of largest size. A coupling is the size of eQVzz/h, for the isotope's tabulated quadrupole moment Q (Stone, IAEA, INDC(NDS)-0833, 2021). A site's number counts its element's sites in the structure's order.", "Spin–orbit coupling is left out, which can move the gradients at and beside Sn. In our tests it moved some heavy elements' by next to nothing, and Bi's in Bi₂Se₃ by over half.", "The remaining notes are on the crystal's structure and ground state.", "The gap of a halide in r²SCAN+rVV10 is typically 25 to 35% too narrow, by our tests."], "values": {"sites": {"K": {"Vzz_1e21_V_per_m2": 0.45, "asymmetry": 0.0, "isotope": "39K", "quadrupole_coupling_size_MHz": 0.658, "highest_NQR_line_MHz": 0.329}, "Sn": {"Vzz_1e21_V_per_m2": 13.7, "asymmetry": 0.76}, "Cl1": {"Vzz_1e21_V_per_m2": -8.75, "asymmetry": 0.0, "Vzz_axis": "along c", "isotope": "35Cl", "quadrupole_coupling_size_MHz": 17.3, "highest_NQR_line_MHz": 8.64}, "Cl2": {"Vzz_1e21_V_per_m2": 7.91, "asymmetry": 0.01, "Vzz_axis": "towards a neighbouring Sn", "isotope": "35Cl", "quadrupole_coupling_size_MHz": 15.6, "highest_NQR_line_MHz": 7.81}}}, "structure": {"cell": {"a": 7.92, "c": 13.712}, "sites": [["K", "4a", 0, 0, 0.25], ["Sn", "8h", 0.1723, 0.6723, 0], ["Cl", "4c", 0, 0, 0], ["Cl", "16l", 0.168, 0.668, 0.3626]], "relaxed_in": "r²SCAN+rVV10", "starting_structure": "a calculated one from the Materials Project"}, "ground_state": {"method": "r²SCAN+rVV10", "program": "dft", "energy_above_hull_meV_per_atom": 0, "magnetic_order": "none"}, "notes_on_the_results": {"notes": ["By Löwdin's projections, Cl1's p orbital along the axis of Vzz holds 1.95 electrons, and the two across it 1.76 each on average; Cl2's p orbital along the axis of Vzz holds 1.72 electrons, and the two across it 1.89 each on average. These counts move charge from anions to cations, so they compare only between sites with like neighbours, and to about 0.03 electron. In our tests an imbalance of under 0.2 electron followed the gradient poorly."]}, "run_times": {"this_property": ["r²SCAN+rVV10 single point with electric field gradients (16 atoms, 5×5×5 k-mesh): 20 s on 4 vCPUs (AMD EPYC).", "r²SCAN+rVV10 single point (16 atoms, 5×5×5 k-mesh): 26 s on 4 vCPUs (AMD EPYC).", "Together these used 3.1 vCPU-minutes."]}}